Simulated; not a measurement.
{"formula": "LaTa3O9", "space_group": "C2/m", "property": "band gap under pressure", "method": {"name": "r²SCAN, from cells of slightly less and more volume with the shape and atoms relaxed, at 0 K", "program": "dft", "known_error": "In our tests of r²SCAN on nine mostly stiff crystals without moments, the gap's dE/d ln V was on average 1.0 eV from the measured one and its dE/dP 7 meV per GPa, though a soft crystal's error per GPa can be many times that."}, "notes": ["The slopes leave out spin–orbit coupling, which can change them.", "The remaining notes are on the crystal's structure and ground state.", "The gap in r²SCAN is typically 20 to 30% too narrow, by our tests."], "values": {"gap_slope_with_pressure_meV_per_GPa": 10.5, "gap_slope_with_log_volume_eV": -2.33, "least_direct_gap_slope_with_log_volume_eV": null, "hydrostatic_bulk_modulus_GPa": 221}, "structure": {"cell": {"a": 16.651, "b": 5.541, "c": 9.689, "beta": 125.02}, "sites": [["La", "4i", 0.1681, 0, 0.0008], ["Ta", "4i", 0.0846, 0, 0.2518], ["Ta", "4i", 0.2473, 0, 0.734], ["Ta", "4i", 0.424, 0, 0.26], ["O", "2a", 0, 0, 0], ["O", "2d", 0, 0.5, 0.5], ["O", "4i", 0.1656, 0, 0.4963], ["O", "4i", 0.3248, 0, 0.0004], ["O", "8j", 0.0091, 0.2406, 0.7673], ["O", "8j", 0.165, 0.2412, 0.233], ["O", "8j", 0.1734, 0.2495, 0.7703]], "relaxed_in": "r²SCAN", "starting_structure": "a calculated one from the Materials Project"}, "ground_state": {"method": "r²SCAN", "program": "dft", "energy_above_hull_meV_per_atom": 16, "band_gap_eV": 2.86, "band_gap_with_spin_orbit_eV": 2.81, "magnetic_order": "none"}, "notes_on_the_results": {"notes": ["With 2% less and more volume (steps of 0.02 in ln V), and the shape and atoms relaxed, the pressure changes by +4.63 and −4.23 GPa, which is a bulk modulus of 221 GPa. Each 1% of volume changes a by 0.35%, b by 0.35% and c by 0.31%, and the angles too.", "The r²SCAN gap changes by +46 meV when squeezed and by −47 meV when stretched, so dE/d ln V is −2.33 eV and dE/dP is 10.5 meV per GPa.", "The least direct gap is given no slope, since the cell folds the bands of a smaller one.", "The remaining notes are on the crystal's structure and ground state.", "The crystal lies 16 meV per atom above another structure of this formula, one built by analogy with a form of PrTa₃O₉, in space group P2_1/m.", "Another structure of this formula, a measured one (COD 1540895) in space group Pnma, lies 12 meV per atom below the crystal."]}, "run_times": {"this_property": ["r²SCAN relaxation in a fixed cell, 9 runs (26 atoms, 120 k-points): from 17 s (4 steps) to 34 s (6 steps) on 16 vCPUs (AMD EPYC), summing to 4.0 min.", "r²SCAN single point with band energies, 3 runs (26 atoms, 36 k-points, bands at 41 k-points): 10 to 12 s each on 16 vCPUs (AMD EPYC), summing to 34 s.", "Together these used 73 vCPU-minutes."]}}